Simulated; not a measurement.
{"formula": "Rb3Mn2Br5Cl2", "space_group": "I4/mmm", "property": "orbital make-up of the electronic states", "method": {"name": "r²SCAN+U+rVV10 (U = 1.7 eV on Mn), with Löwdin's projections of the states", "program": "our DFT code", "known_error": "In our tests on eleven compounds of Cr to Ni, VASP's U, which acts on other orbitals than our DFT code's, gave the d states 1 to 9 points more of the valence edge, in one made the lowest empty state another band's, and moved the d states' centre up by up to 0.4 eV and the anion's p down by up to 0.6 in the five where those were compared, while another choice of orbitals often changes a share by 10 to 60% of itself."}, "notes": ["Our DFT code projects the states on free atoms' orbitals, made orthogonal by Löwdin's method, and our own script averages over energy, so counts and shares are approximate.", "A shell's centre is the mean energy of the middle 80% of its filled states, over all its element's atoms, and its marks are the means around their 10% and 90% points. Its count includes its share of the bonds, so a formally empty shell has one too.", "Energies are from the valence-band top, and states are counted down to −12 eV, or −17 for Rb 4p, Br 4p and Cl 3p. A shell may have gaps between its marks, so its centre is a mean and needn't be a level. Weight in a distant band can pull a mark far out, and the centre too.", "The U lowers the filled states of the shell that it acts on and raises the empty ones, so these figures depend on its size.", "The shares of the highest filled and the lowest empty state are means over any states that are degenerate with them. Those within 0.3 eV can differ, since a flatter band nearby can outweigh that state.", "These states are calculated without spin–orbit coupling, which would split Br 4p and Rb 4p.", "The remaining notes are on the crystal's structure and ground state.", "In our tests on five chlorides and bromides, the gap in r²SCAN with a U was up to 1.5 eV too narrow.", "r²SCAN+U+rVV10 can choose the wrong magnetic order, or give one to a crystal that really has none."], "caution": "Some of these results are doubtful; see the notes after them.", "values": {"filled_shells": {"Rb 4p": {"electrons_per_atom": 6.0, "centre_eV": -9.44, "lower_mark_eV": -9.5, "upper_mark_eV": -9.3}, "Mn 3d": {"electrons_per_atom": 5.2, "centre_eV": -2.87, "lower_mark_eV": -3.8, "upper_mark_eV": -0.7}, "Br 4p": {"electrons_per_atom": 5.7, "centre_eV": -1.55, "lower_mark_eV": -3.5, "upper_mark_eV": -0.3}, "Cl 3p": {"electrons_per_atom": 5.7, "centre_eV": -1.69, "lower_mark_eV": -3.0, "upper_mark_eV": -0.8}}, "shares_within_0.3_eV_of_the_valence_band_top_percent": {"Br 4p": 72, "Mn 3d": 16, "Cl 3p": 10, "the rest": 2}, "shares_within_0.3_eV_of_the_conduction_band_bottom_percent": {"Mn 3d": 47, "Cl 3p": 3, "Br 4p": 2, "the rest": 48}, "shares_of_the_highest_filled_state_percent": {"Br 4p": 53, "Mn 3d": 25, "Cl 3p": 21, "the rest": 2}, "shares_of_the_lowest_empty_state_percent": {"Cl 3p": 3, "Mn 3d": 3, "Br 4p": 1, "the rest": 92}}, "structure": {"cell": {"a": 5.329, "c": 26.548}, "sites": [["Rb", "2a", 0, 0, 0], ["Rb", "4e", 0, 0, 0.1835], ["Mn", "4e", 0, 0, 0.3968], ["Br", "2b", 0, 0, 0.5], ["Br", "8g", 0, 0.5, 0.0976], ["Cl", "4e", 0, 0, 0.3041]], "relaxed_in": "r²SCAN+U+rVV10 (U = 1.7 eV on Mn)", "starting_structure": "a calculated one from the Alexandria database"}, "ground_state": {"method": "r²SCAN+U+rVV10", "program": "our DFT code", "energy_above_hull_meV_per_atom": 36, "magnetic_order": "antiferromagnetic"}, "notes_on_the_results": {"notes": ["The highest energy at which Rb 4p holds most of the states is −9.28 eV, and the next band begins 4.60 eV above that.", "The rest of the states lies in shells that aren't named, such as most elements' outer s, or in no orbital, as between the atoms. At the conduction-band bottom it is so large that the named shells are a poor description. Most metals' empty p shells aren't projected on, so their neighbours' counts and shares take in part of that weight.", "The remaining notes are on the crystal's structure and ground state.", "In rougher runs, whose k-points may differ, another magnetic order lies only 1.6 meV per Mn above the one that is given, and has a gap in r²SCAN+U+rVV10 that is about 0.3 eV narrower."]}, "run_times": {"this_property": ["Our DFT code, r²SCAN+U+rVV10 single point with density of states (24 atoms, 4×4×4 k-mesh, 8×8×8 k-mesh for the density of states, spin-polarised): 4.3 min on 16 vCPUs (Intel Xeon)."]}}